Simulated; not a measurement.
{"title": "Al (second layer) + Si (top layer) → Al (top layer) + Si (second layer), on Si(001)-2×1, strained by −3.0% in its plane", "sort": "direct exchange between the top two layers", "process": "epitaxy on Si from the vapour, or its doping, pretreatment or contamination", "equation": "Al (second layer) + Si (top layer) → Al (top layer) + Si (second layer)", "surface": "Si(001)-2×1, strained by −3.0% in its plane: rows of dimers, eight to a cell. It is clean.", "series": [{"series": "direct exchange between the top two layers, as the dopant changes (crystal: Si; face: (001)-2×1; cover: none; strain: strained by −3.0% in its plane)", "what_changes": "the dopant", "here": "Al"}, {"series": "direct exchange between the top two layers, as the strain changes (dopant: Al; crystal: Si; face: (001)-2×1; cover: none)", "what_changes": "the strain", "here": "strained by −3.0% in its plane"}], "method": {"slab": "The slab has 7 atomic layers, and was built, before its strain, at the bulk's r²SCAN+rVV10 lattice constants. Its lowest two layers are held, as is the underside's ending of H. The top's reconstruction and cover were chosen, and weren't tested against others. For this record DFT relaxed all but the 64 held atoms of the slab's 144 (AlSi₁₁₁H₃₂), in a periodic cell of 14.91 by 14.91 Å at 90° (2.22 nm²) that is 22.5 Å high.", "dft": "Plane-wave PAW DFT in our DFT code, with a cutoff of 510 eV (around which the plane waves fade out), the single k-point (0.25, 0.25), Gaussian smearing of 0.02 eV and a dipole correction. Structures were converged on r²SCAN+rVV10's own forces, to 0.03 eV/Å unless a doubt says otherwise, by our optimiser, in which a learned potential only chooses the next point. Each energy is then a single point with a search for lower electronic states, magnetic ones included. The values in HSE06-D3(BJ), rev-vdW-DF2 and RPBE are such single points on r²SCAN+rVV10's structures, and not those methods' own minima or saddles. RPBE has no dispersion term, so can put a state that dispersion binds, as it does a large adsorbed molecule, far too high.", "search": "Paths were searched with the potential PET-MAD (PET-MAD-S 1.6, learned from r²SCAN without spin), with D3(BJ) added. It relaxed 32 chains of images to 2 given ends, and found 30 paths, repeats included. 6 of the lowest paths were then tried in DFT. The record gives one that runs downhill from the gas if there is one, and otherwise the lowest, preferring those without side reactions. Each saddle has a negative curvature in DFT, and was followed down on both sides. A lower path, or another reaction altogether, may exist.", "zero_point_terms": "They are harmonic, from the vibrations of 7 atoms at and around the reacting bonds, with all the others held. Each is for r²SCAN+rVV10's own states, and needn't suit a method whose value is between others.", "warnings": "The optimiser's points go through the program's interface for dynamics, which can warn of a trajectory's energy whenever the search jumps to an unrelated structure. A real change of electronic state at a given structure shows against its single point, and is then listed as a doubt."}, "known_errors": ["This sort of step hasn't been checked against measurements. Where 17 of our saddles' energies from the gas were set against experiments, mostly for small molecules on silicon and metals, r²SCAN+rVV10 was off by 0.38 eV on average (70% of their mean size), and too low in 16. On the same structures the error was 0.30 eV (55%) in rev-vdW-DF2, 0.28 eV (51%) in RPBE.", "In 94 random steps of this kind, a second search with two to four times the tries found a path more than 0.1 eV lower, or one with no barrier, in 6, where barriers averaged 1.0 eV. Six slower ones hadn't ended, and neither search can find a mechanism that wasn't among its routes.", "On our structures, mostly of non-metals, VASP's single points repeated 133 of r²SCAN+rVV10's barriers to 0.008 eV on average (1% of their mean size), and 159 reaction energies to 0.012 eV (1%). A finer k-mesh moved such values by under 0.01 eV on average (under 1%), and by 0.17 eV at most.", "Energies are electronic ones, extrapolated to no smearing, with no zero-point, thermal or entropy terms and no spin–orbit coupling. They hold for this slab and coverage, and the slab's size wasn't varied for this case."], "doubts": ["Some of these results are doubtful; see the notes after them."], "reacting_bonds": {"site_and_mechanism": "the two bonded atoms swap places directly, with no adatom or vacancy to help"}, "outcome": "Three saddles were found on the path.", "values": [{"quantity": "barrier", "definition": "The energy of saddle 1 less that of the surface before the step. It's the path's largest rise from a minimum to a later saddle.", "eV": {"r²SCAN+rVV10": 1.14, "HSE06-D3(BJ)": 1.22, "rev-vdW-DF2": 0.9, "RPBE": 0.88}, "agreement": "The slab's 3 methods with dispersion span 0.32 eV, or 28% of r²SCAN+rVV10's value.", "zero_point_term_to_add_eV": {"r²SCAN+rVV10": -0.05}}, {"quantity": "reverse barrier", "definition": "The energy of saddle 1 less that of intermediate 2. It's the largest such rise on the way back from the path's end. In HSE06-D3(BJ), another of the path's saddles or minima gives a larger value, which is the one given.", "eV": {"r²SCAN+rVV10": 1.58, "HSE06-D3(BJ)": 1.67, "rev-vdW-DF2": 1.44, "RPBE": 1.47}, "agreement": "The slab's 3 methods with dispersion span 0.23 eV, or 15% of r²SCAN+rVV10's value.", "zero_point_term_to_add_eV": {"r²SCAN+rVV10": -0.03}}, {"quantity": "reaction energy", "definition": "The energy of the path's end less that of the surface before the step. It's negative where the step releases energy. The product is the minimum in which this path ends, and may not be the lowest.", "eV": {"r²SCAN+rVV10": -0.4, "HSE06-D3(BJ)": -0.46, "rev-vdW-DF2": -0.38, "RPBE": -0.37}, "agreement": "The slab's 3 methods with dispersion agree on the sign, and span 0.08 eV, or 20% of r²SCAN+rVV10's value. RPBE, without dispersion, has the same sign as r²SCAN+rVV10.", "zero_point_term_to_add_eV": {"r²SCAN+rVV10": 0.0}}, {"quantity": "reaction energy to the lowest product found", "definition": "The same equation's energy, to the lowest product of a separate search over sites and conformers, which was built by rule and relaxed by DFT. No path to that product was calculated. This case's series take this value. In it Al23 is bonded to Si19, Si7 and Si8; Si7 is bonded to Si11, Si38, Si39 and Al23.", "eV": {"r²SCAN+rVV10": -0.55, "HSE06-D3(BJ)": -0.61, "rev-vdW-DF2": -0.48, "RPBE": -0.45}, "agreement": "The slab's 3 methods with dispersion agree on the sign, and span 0.13 eV, or 24% of r²SCAN+rVV10's value. RPBE, without dispersion, has the same sign as r²SCAN+rVV10."}], "rate_constants": {"about": "log₁₀ of rates in s⁻¹ over one saddle at one site, by harmonic transition-state theory. Each takes its method's energies, and r²SCAN+rVV10's quantum vibrations of the atoms that the zero-point terms cover, with those under 50 cm⁻¹ raised to that. The spread is that of the methods with dispersion. It isn't the whole error, since tunnelling, other paths, anharmonic motion and the other atoms' entropy are left out. None is given where a barrier is too low for the theory, or from a molecule that the method binds by under 3kT. They haven't been checked against measurements, and aren't rates of growth or etching.", "tables": [{"of": "From the surface before the step over saddle 1.", "rates": [{"celsius": 400, "log10_per_second": {"r²SCAN+rVV10": 5.2, "HSE06-D3(BJ)": 4.6, "rev-vdW-DF2": 7.0, "RPBE": 7.2}, "spread_in_decades": 2.4}, {"celsius": 600, "log10_per_second": {"r²SCAN+rVV10": 7.1, "HSE06-D3(BJ)": 6.7, "rev-vdW-DF2": 8.5, "RPBE": 8.7}, "spread_in_decades": 1.8}, {"celsius": 800, "log10_per_second": {"r²SCAN+rVV10": 8.3, "HSE06-D3(BJ)": 8.0, "rev-vdW-DF2": 9.5, "RPBE": 9.6}, "spread_in_decades": 1.5}, {"celsius": 1000, "log10_per_second": {"r²SCAN+rVV10": 9.2, "HSE06-D3(BJ)": 8.9, "rev-vdW-DF2": 10.1, "RPBE": 10.2}, "spread_in_decades": 1.2}]}, {"of": "Backwards from intermediate 2 over saddle 1. In HSE06-D3(BJ) another saddle or minimum gives a larger rise, so there the step is probably slower.", "rates": [{"celsius": 400, "log10_per_second": {"r²SCAN+rVV10": 1.7, "HSE06-D3(BJ)": 1.2, "rev-vdW-DF2": 2.7, "RPBE": 2.5}, "spread_in_decades": 1.5}, {"celsius": 600, "log10_per_second": {"r²SCAN+rVV10": 4.4, "HSE06-D3(BJ)": 4.0, "rev-vdW-DF2": 5.2, "RPBE": 5.0}, "spread_in_decades": 1.2}, {"celsius": 800, "log10_per_second": {"r²SCAN+rVV10": 6.1, "HSE06-D3(BJ)": 5.8, "rev-vdW-DF2": 6.7, "RPBE": 6.6}, "spread_in_decades": 0.9}, {"celsius": 1000, "log10_per_second": {"r²SCAN+rVV10": 7.2, "HSE06-D3(BJ)": 7.0, "rev-vdW-DF2": 7.8, "RPBE": 7.7}, "spread_in_decades": 0.8}]}]}, "notes": ["HSE06-D3(BJ)'s values are less sure, since the program warned of the surface before the step, the path's start, saddle 1, saddle 2, intermediate 2, saddle 3 and the path's end (dispersion reference change, gap may close).", "rev-vdW-DF2's values are less sure, since the program warned of saddle 2 (unconfirmed state).", "RPBE's values are less sure, since the program warned of saddle 2 (unconfirmed state)."], "states": {"about": "All of these are r²SCAN+rVV10's, unless a key names another method. An atom's number is its place in the cell, and a bonded neighbour is any atom within about 1.3 times the sum of the covalent radii, which at a saddle can be a mere contact. Energies count from the surface before the step, with any arriving gas far away. An imaginary wavenumber is from DFT's curvature along a direction that the optimiser's model gave, so its size is a lower limit. Bader's charges are left out where their basins were doubtful, and on a slab with covalent bonds between like atoms, where their signs can mislead. Löwdin's are on another scale, and are too positive by the electrons that their orbitals miss, as their mean shows. Atoms' moments are Hirshfeld's. A slab's gap and edges are those of the whole thin slab at its k-points, surface states and underside included, so they aren't the material's own. Those points omit Γ, so they can overstate even the slab's gap, and serve only to compare states. The dipole is the whole cell's, and is positive where its positive end is on top.", "in_order": [{"state": "the surface before the step", "is": "a minimum", "energy_eV": 0.0, "bonded_neighbours_Å": {"Al23": "Si11 2.35, Si7 2.40, Si38 2.43, Si39 2.65", "Si11": "Si27 2.32, Si12 2.33, Si39 2.71, Al23 2.35"}, "loewdin_charges_e": {"Al23": 0.14, "Si11": 0.07, "mean of all atoms": 0.04}, "moments_muB": {"cell": 1.0, "Si12": 0.51}, "gap_eV": {"r²SCAN+rVV10": 0.68, "HSE06-D3(BJ)": 1.01}, "band_edges_from_the_vacuum_eV": {"r²SCAN+rVV10": {"highest_filled": -5.36, "lowest_empty": -4.68}, "HSE06-D3(BJ)": {"highest_filled": -5.55, "lowest_empty": -4.53}}, "dipole_e_Å": -0.21}, {"state": "the path's start", "is": "a minimum", "energy_eV": 0.0, "bonded_neighbours_Å": {"Al23": "Si11 2.35, Si7 2.40, Si38 2.43, Si39 2.65", "Si11": "Si27 2.32, Si12 2.33, Si39 2.71, Al23 2.35"}, "loewdin_charges_e": {"Al23": 0.14, "Si11": 0.07, "mean of all atoms": 0.04}, "moments_muB": {"cell": 1.0, "Si12": 0.51}, "gap_eV": {"r²SCAN+rVV10": 0.68, "HSE06-D3(BJ)": 1.01}, "dipole_e_Å": -0.21}, {"state": "saddle 1", "is": "a saddle", "energy_eV": 1.14, "imaginary_wavenumber_per_cm": 128, "bonded_neighbours_Å": {"Al23": "Si11 2.30, Si7 2.33, Si8 3.03, Si38 3.05", "Si11": "Al23 2.30, Si27 2.38, Si39 2.40, Si38 2.54, Si12 2.83"}, "loewdin_charges_e": {"Al23": 0.36, "Si11": -0.04, "mean of all atoms": 0.04}, "moments_muB": {"cell": 1.0, "Si12": 0.27, "Si8": 0.16}, "gap_eV": {"r²SCAN+rVV10": 0.42, "HSE06-D3(BJ)": 0.59}, "dipole_e_Å": -0.2, "other_bonds_since_the_reactants": "Si11–Si38 formed, and Al23–Si38 and Al23–Si39 parted"}, {"state": "intermediate 1", "is": "a minimum", "energy_eV": 0.5, "other_bonds_since_the_reactants": "Si11–Si38, Si12–Al23 and Al23–Si24 formed, and Si11–Si12 and Al23–Si38 parted"}, {"state": "saddle 2", "is": "a saddle", "energy_eV": 0.77, "imaginary_wavenumber_per_cm": 122, "bonded_neighbours_Å": {"Al23": "Si12 2.42, Si11 2.45, Si24 2.72, Si7 2.74, Si8 3.01", "Si11": "Si39 2.33, Si38 2.33, Si7 2.56, Al23 2.45"}, "loewdin_charges_e": {"Al23": 0.39, "Si11": 0.0, "mean of all atoms": 0.04}, "moments_muB": {"cell": 1.0, "Si3": 0.13, "Si8": 0.12}, "gap_eV": {"r²SCAN+rVV10": 0.29, "HSE06-D3(BJ)": 0.48}, "dipole_e_Å": -0.22, "other_bonds_since_the_reactants": "Si7–Si11, Si11–Si38, Si12–Al23 and Al23–Si24 formed, and Si11–Si12, Si11–Si27, Al23–Si38 and Al23–Si39 parted"}, {"state": "intermediate 2", "is": "a minimum", "energy_eV": -0.44, "bonded_neighbours_Å": {"Al23": "Si12 2.43, Si27 2.47, Si11 2.48", "Si11": "Si38 2.33, Si39 2.34, Si7 2.37, Al23 2.48"}, "loewdin_charges_e": {"Al23": 0.32, "Si11": 0.0, "mean of all atoms": 0.04}, "moments_muB": {"cell": 1.0, "Si11": 0.14, "Si27": 0.14}, "gap_eV": {"r²SCAN+rVV10": 0.29, "HSE06-D3(BJ)": 0.58}, "dipole_e_Å": -0.29, "other_bonds_since_the_reactants": "Si7–Si11, Si11–Si38, Si12–Al23 and Al23–Si27 formed, and Si7–Al23, Si11–Si12, Si11–Si27 and Al23–Si38 parted"}, {"state": "saddle 3", "is": "a saddle", "energy_eV": -0.39, "imaginary_wavenumber_per_cm": 110, "bonded_neighbours_Å": {"Al23": "Si27 2.42, Si11 2.44, Si12 2.45", "Si11": "Si7 2.30, Si38 2.33, Si39 2.35, Al23 2.44"}, "loewdin_charges_e": {"Al23": 0.31, "Si11": -0.04, "mean of all atoms": 0.04}, "moments_muB": {"cell": 1.0, "Si7": 0.34}, "gap_eV": {"r²SCAN+rVV10": 0.33, "HSE06-D3(BJ)": 0.61}, "dipole_e_Å": -0.22, "other_bonds_since_the_reactants": "Si7–Si11, Si11–Si38, Si12–Al23 and Al23–Si27 formed, and Si7–Al23, Si11–Si12, Si11–Si27 and Al23–Si38 parted"}, {"state": "the path's end", "is": "a minimum", "energy_eV": -0.4, "bonded_neighbours_Å": {"Al23": "Si27 2.40, Si11 2.41, Si12 2.45", "Si11": "Si7 2.29, Si38 2.33, Si39 2.36, Al23 2.41"}, "loewdin_charges_e": {"Al23": 0.31, "Si11": -0.07, "mean of all atoms": 0.04}, "moments_muB": {"cell": 1.0, "Si7": 0.48}, "gap_eV": {"r²SCAN+rVV10": 0.47, "HSE06-D3(BJ)": 0.78}, "dipole_e_Å": -0.18, "other_bonds_since_the_reactants": "Si7–Si11, Si11–Si38, Si12–Al23 and Al23–Si27 formed, and Si7–Al23, Si11–Si12, Si11–Si27 and Al23–Si38 parted"}]}, "structures": {"about": "Positions in Å of the reacting groups and the atoms that hold them, with the vacuum along +z. The slab is periodic in its plane, so two bonded atoms may be printed a cell apart. The minima and saddles are r²SCAN+rVV10's.", "the path's start": "Si7 8.06 3.31 15.72; Si8 10.13 3.72 14.76; Si11 8.25 7.22 14.69; Si12 10.52 7.52 15.13; Al23 7.33 5.09 14.29; Si24 11.21 5.63 14.02; Si27 7.59 9.28 13.86; Si38 5.58 5.51 12.66; Si39 9.29 5.78 12.65", "saddle 1": "Si7 8.34 2.82 16.01; Si8 10.26 3.64 14.82; Si11 7.62 6.77 13.96; Si12 10.11 7.41 15.14; Al23 7.45 4.74 15.03; Si24 11.18 5.63 14.10; Si27 7.49 9.15 13.79; Si38 5.69 5.68 12.72; Si39 9.31 5.72 12.62", "saddle 2": "Si7 7.99 4.04 15.39; Si8 10.21 3.83 14.67; Si11 7.53 5.99 13.80; Si12 11.40 7.44 15.61; Al23 9.17 6.52 15.54; Si24 11.21 5.76 13.90; Si27 7.57 8.97 13.90; Si38 5.54 5.63 12.63; Si39 9.36 5.72 12.40", "saddle 3": "Si7 8.09 3.69 15.25; Si8 10.33 3.81 14.68; Si11 7.51 5.49 13.94; Si12 10.97 7.52 15.66; Al23 8.64 7.43 14.90; Si24 11.19 5.83 14.04; Si27 7.54 9.38 13.99; Si38 5.57 5.59 12.65; Si39 9.36 5.59 12.49", "the path's end": "Si7 8.13 3.68 15.12; Si8 10.40 3.80 14.67; Si11 7.47 5.56 13.98; Si12 10.94 7.53 15.65; Al23 8.59 7.47 14.95; Si24 11.19 5.85 14.04; Si27 7.53 9.40 14.02; Si38 5.56 5.59 12.65; Si39 9.32 5.56 12.53"}, "notes_on_the_results": {"doubts": ["The search met a form of the surface 0.16 eV below the one that it began from, and energies count from the lower. A state that doesn't share that form may be too high by about as much.", "The program warned of the lowest product in HSE06-D3(BJ) (dispersion reference change).", "The program warned of the electronic state or energy of saddle 2 (unconfirmed state)."]}, "run_times": ["r²SCAN+rVV10 relaxation in our DFT code, with the learned potential PET-MAD choosing the steps, 6 runs (144 atoms): 197 to 495 s each on 16 vCPUs (AMD EPYC, Intel Xeon).", "r²SCAN+rVV10 single point in our DFT code, with a search for lower electronic states, 13 runs (144 atoms): 132 to 659 s each on 16 vCPUs (AMD EPYC, Intel Xeon).", "search for the step's paths with the learned potential PET-MAD and D3(BJ) (144 atoms): 5,566 s on 16 vCPUs (AMD EPYC).", "r²SCAN+rVV10 search for saddles and their ends in our DFT code, with the learned potential PET-MAD choosing the steps (144 atoms): 9,934 s on 16 vCPUs (AMD EPYC).", "rev-vdW-DF2 single point in our DFT code, with a search for lower electronic states, 2 runs (144 atoms): 117 to 120 s each on 16 vCPUs (AMD EPYC).", "RPBE single point in our DFT code, with a search for lower electronic states, 2 runs (144 atoms): 76 to 78 s each on 16 vCPUs (AMD EPYC).", "HSE06-D3(BJ) single point in our DFT code, with a search for lower electronic states, 2 runs (144 atoms): 17 to 23 s each on one H200.", "rev-vdW-DF2 single points on 6 structures in our DFT code, with a search for lower electronic states (144 atoms): 1,254 s on 16 vCPUs (AMD EPYC).", "RPBE single points on 6 structures in our DFT code, with a search for lower electronic states (144 atoms): 1,066 s on 16 vCPUs (Intel Xeon).", "HSE06-D3(BJ) single points on 6 structures in our DFT code, with a search for lower electronic states (144 atoms): 113 s on one H200.", "r²SCAN+rVV10 force constants by finite differences in our DFT code, 7 runs (144 atoms): 1,012 to 2,077 s each on 16 vCPUs (AMD EPYC, Intel Xeon)."]}